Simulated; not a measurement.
{"formula": "CsCl", "space_group": "Pm-3m", "property": "large polarons", "method": {"name": "r²SCAN+rVV10, by Fröhlich's model and Feynman's solution of it, from the band masses, the Born charges and the vibrations at Γ, with the response to a field in r²SCAN", "program": "dft", "known_error": "In our tests on six simple semiconductors and halides, the electrons' coupling lay within 20% of the value that follows from measurements in five (listed by Devreese, arXiv:cond-mat/0004497) and was half of it in CuCl (whose measured phonon we took from memory), and holes, edges of d or f bands and compounds of Pb, Bi or Po weren't tested."}, "notes": ["Masses are in electron masses, at the polar phonons' energy from each band edge, and α is the Fröhlich coupling. The model leaves out short-range forces, which can trap a carrier whatever its α.", "The remaining notes are on the crystal's structure and ground state.", "The gap of a halide in r²SCAN+rVV10 is typically 25 to 35% too narrow, by our tests."], "values": {"electron_frohlich_coupling": 4.23, "electron_polaron_binding_meV": 92, "electron_polaron_mass_m_e": 1.7, "hole_frohlich_coupling": 8.06, "hole_polaron_binding_meV": null, "hole_polaron_mass_m_e": null, "mean_longitudinal_polar_phonon_meV": 21}, "structure": {"cell": {"a": 4.085}, "sites": [["Cs", "1a", 0, 0, 0], ["Cl", "1b", 0.5, 0.5, 0.5]], "relaxed_in": "r²SCAN+rVV10", "starting_structure": "a measured one from the Crystallography Open Database"}, "ground_state": {"method": "r²SCAN+rVV10", "program": "dft", "energy_above_hull_meV_per_atom": 0, "magnetic_order": "none"}, "notes_on_the_results": {"notes": ["ε∞ is 2.77 and ε₀ is 6.68, and 1/ε∞ − 1/ε₀, as a mean over directions, is 0.211. The longitudinal polar modes that screen most lie at about 21 meV.", "Electrons, at Γ: the conductivity mass is 0.61, and α uses ⟨√m⟩² = 0.61, over 2 bands. Summed over the polar modes, α is 4.23, and with a mean phonon of 21 meV the length √(ħ/2mω) is 17.5 Å. The polaron is bound by 92.5 meV, and its mass is 1.7. The bands' mixing, which is left out, would make the polaron heavier. By direction and band, the masses run from about 0.35 to 1.2 or more, so one mass stands for them only roughly.", "Holes, at Γ: the conductivity mass is 2.8, and α uses ⟨√m⟩² = 2.2, over 3 bands. Summed over the polar modes, α is 8.06, and with a mean phonon of 21 meV the length √(ħ/2mω) is 9.2 Å. The polaron is bound by 202 meV, and its mass is 95. The bands' mixing, which is left out, would make the polaron heavier. By direction and band, the masses run from about 0.60 to 3.8 or more, so one mass stands for them only roughly. The polaron's binding and mass count as no value, since so strongly coupled a carrier may well trap itself and hop, which a large polaron's model doesn't describe. Another valley at M, 0.08 eV further from the gap, is left out."]}, "run_times": {"this_property": ["r²SCAN+rVV10 finite-difference Γ-point phonons with their ground state (2 atoms, 128 k-points): 6 s on 4 vCPUs (AMD EPYC).", "r²SCAN DFPT permittivity and Born charges with their ground state (2 atoms, 128 k-points, further k-points of its own for the field's response): 6 s on 4 vCPUs (AMD EPYC).", "r²SCAN+rVV10 single point with band energies, 4 runs (2 atoms, 128 k-points): from 3 s (bands at 20 k-points) to 5 s (bands at 28 k-points) on 4 vCPUs (AMD EPYC), summing to 17 s.", "Together these used 1.9 vCPU-minutes."]}}